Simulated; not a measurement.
{"formula": "PtIn6Ge2O9", "space_group": "Fm-3m", "property": "point defect", "of": {"defect": "In on Pt's site"}, "method": {"name": "HSE06 supercell at one k-point, with the atoms held where r²SCAN left them after a search in PBEsol, and corrected for its size", "program": "VASP 6.6.1, with our DFT code for the band gap and the permittivities, and pydefect 0.10.1 for the correction"}, "notes": ["Each charge's spin was chosen at a k-point that splits degenerate levels, and in PBEsol unless another came close there, so a higher one may be the true one. This In has no valence electron left to give once the defect's charge is −1, so at +3 the further holes are on the host's atoms. Only the nearest neighbours are listed, so longer bonds may be left out.", "The remaining notes are on the crystal's structure and ground state.", "The gap of an oxide of Zn, Cd, In or tetravalent Sn in r²SCAN is often half the real one."], "caution": "Some of these results are doubtful; see the notes after them.", "values": {"host_band_gap_eV": 2.55, "stable_charges": [3, 2, 1, 0, -1], "transition_levels": [{"charges": "+3/+2", "above_valence_band_eV": 1.28, "below_conduction_band_eV": 1.27}, {"charges": "+2/+1", "above_valence_band_eV": 1.36, "below_conduction_band_eV": 1.18}, {"charges": "+1/0", "above_valence_band_eV": 1.86, "below_conduction_band_eV": 0.68}, {"charges": "0/-1", "above_valence_band_eV": 1.95, "below_conduction_band_eV": 0.6}]}, "structure": {"cell": {"a": 10.1}, "sites": [["Pt", "4a", 0, 0, 0], ["In", "24e", 0.2615, 0, 0], ["Ge", "8c", 0.25, 0.25, 0.25], ["O", "4b", 0.5, 0.5, 0.5], ["O", "32f", 0.3504, 0.3504, 0.3504]], "relaxed_in": "r²SCAN", "starting_structure": "a measured one from the Crystallography Open Database"}, "ground_state": {"method": "r²SCAN", "program": "our DFT code", "energy_above_hull_meV_per_atom": 0, "magnetic_order": "none"}, "notes_on_the_results": {"notes": ["Charges from +3 to −1 were calculated, in a supercell of 72 atoms whose images lie 10.1 Å apart. There, at one mean-value k-point, away from Γ, VASP relaxed 14 defect structures with PBEsol, and then, with r²SCAN, the best at each charge that the defect held. A relaxation stops, often at its first step in the second functional, once it is predicted to gain under 4 meV more in the first or 8 meV in the second, and that gain is counted. One that runs out of steps may have up to 50 meV left. The size correction (after Kumagai and Oba) uses a static permittivity of 18.4.", "VASP then ran HSE06 on five of the defect's structures and on the perfect cell, with the atoms held. Those are the states that were stable in r²SCAN or might become so, and the hybrid hasn't tested any other charge. The valence-band top is the perfect cell's highest level, moved by r²SCAN's step from its k-point to the true top, and the gap of 2.5 eV is HSE06's by our DFT code. These values leave out spin–orbit coupling, which narrows the ground state's gap by 0.09 eV.", "As the Fermi level rises through the gap, the defect's charge goes from +3 to +2, then +1, then 0, then −1. (+3/+2) lies 1.28 eV above the valence-band top and 1.27 eV below the conduction-band bottom. (+2/+1) lies 1.36 eV above the valence-band top and 1.18 eV below the conduction-band bottom. (+1/0) lies 1.86 eV above the valence-band top and 0.68 eV below the conduction-band bottom. (0/−1) lies 1.95 eV above the valence-band top and 0.60 eV below the conduction-band bottom.", "Counting from the valence-band top, the study from r²SCAN's energies, in the same gap, has (+3/+2) at 1.26 eV; (+2/+1) at 1.37 eV; (+1/0) at 1.86 eV; (0/−1) at 1.99 eV.", "At a charge of −1, it has 6 In at 2.78 Å, where Pt had 6 In at 2.64 Å. At a charge of 0, with one unpaired electron and 47% of the atoms' spin on two In, it has 6 In at 2.80 Å, where Pt had 6 In at 2.64 Å. At a charge of +1, with two unpaired electrons and 67% of the atoms' spin on six In, it has 6 In at 2.80 Å, where Pt had 6 In at 2.64 Å. At a charge of +2, with one unpaired electron and 66% of the atoms' spin on four In, it has 6 In at 2.82 Å, where Pt had 6 In at 2.64 Å. At a charge of +3, it has 6 In at 2.83 Å, where Pt had 6 In at 2.64 Å.", "The charges +2 and 0 are stable by 0.04 eV at most, which is within this method's error, so they may not all be stable. In such a compound of Pt, HSE06's gap may be too wide as well as too narrow, and the levels' depths err with it."], "on_the_method": {"known_error": "This sort of defect wasn't checked systematically, but donors' levels deeper than 0.1 eV were 0.3 eV from measured ones on average, and anion vacancies' 0.5 eV."}}, "run_times": {"this_property": ["Our DFT code, r²SCAN single point (18 atoms, 4×4×4 k-mesh): 7 s on 4 vCPUs (AMD EPYC 9R45).", "Our DFT code, HSE06 single point with band energies (18 atoms, 4×4×4 k-mesh, bands at 1 k-point): 59 s on 16 vCPUs (AMD EPYC).", "Our DFT code, r²SCAN single point with band energies (18 atoms, 4×4×4 k-mesh, bands at 4 k-points): 13 s on 4 vCPUs (Intel Xeon Platinum 8259CL).", "Our DFT code, r²SCAN DFPT Γ-point phonons, permittivity and Born charges with their ground state (18 atoms, 4×4×4 k-mesh, further k-points of its own for the field's response): 40 s on 16 vCPUs (AMD EPYC).", "pydefect, finite-size charge corrections, 20 runs: 2 to 4 s each on 4 vCPUs, summing to 44 s.", "Its runs, timed or not, include those on the perfect crystal, and the semilocal search for the defect's structures."]}}